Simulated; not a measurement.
{"formula": "Cs2TeI6", "space_group": "Fm-3m", "property": "lattice thermal conductivity", "of": {"temperature_K": 300}, "method": {"name": "the phonons' Boltzmann equation with three-phonon, four-phonon and isotope scattering, and wave-like tunnelling between branches, on forces from r²SCAN+rVV10", "program": "The DFT code, phono3py 4.13 and FourPhonon 1.3, with our own scripts for the force constants", "known_error": "In our tests near 300 K, some in PBEsol, crystals that were too anharmonic for this method or had imaginary modes came out at 0.3 to 4 times the measured value."}, "notes": ["Wavevectors q are in the reciprocal axes of the conventional cell.", "The values leave out spin–orbit coupling.", "The remaining notes are on the crystal's structure and ground state.", "The gap of a halide in r²SCAN+rVV10 is typically 25 to 35% too narrow, by our tests.", "With spin–orbit coupling a gap in r²SCAN+rVV10 is usually too narrow, so it needn't be nearer the real one than the gap without."], "caution": "Some of these results are doubtful; see the notes after them.", "values": {"conductivity_W_per_m_K": null}, "structure": {"cell": {"a": 11.683}, "sites": [["Cs", "8c", 0.25, 0.25, 0.25], ["Te", "4a", 0, 0, 0], ["I", "24e", 0.252, 0, 0]], "relaxed_in": "r²SCAN+rVV10", "starting_structure": "a calculated one from the Materials Project"}, "ground_state": {"method": "r²SCAN+rVV10", "program": "dft", "energy_above_hull_meV_per_atom": 0, "magnetic_order": "none"}, "notes_on_the_results": {"notes": ["The conductivity isn't settled, since at 300 K the calculated widths of its phonons are on average 17.9% of their frequencies, counting none as over 100%, and we trust this perturbation theory only up to 8%. Without four-phonon scattering, whose calculated rates are unsure once they are so high, the mean width would be 11.3%. The fitted force constants give no imaginary phonon.", "The solution itself came to 0.23 W/(m K), as a mean over directions. That and the figures below may be far off, and count as no values. In our tests, crystals that were too anharmonic mostly came out at 0.4 to 0.9 times their measured conductivities, but CuI at 4 times. The force constants were fitted to the forces in 56 randomly displaced supercells, with Born charges found by perturbation theory with r²SCAN.", "The heat capacity is 0.92 MJ/(m³ K). In displacements as large as classical thermal motion's, the cubic forces are 25% of the harmonic ones. The strongest bonds set that figure, which says little of a loosely held atom. Over all the modes, most of which carry little heat, the phonons' widths are on average 17.9% of their frequencies, and would be 11.3% without four-phonon scattering. Four-phonon collisions make 36% of the scattering of those that carry the heat.", "Half of the heat is carried by phonons below 70 cm⁻¹, and nine tenths below 170, in a spectrum that reaches 181 and whose widest gap runs from 73 to 109. Half is carried by free paths of over 2.1 nm, in modes that hold 4.5% of the heat capacity. Half is carried by phonons that are faster than 1.2 km/s, and half by those that live longer than 1.7 ps. These medians follow whichever modes still carry the heat, so more scattering can raise them.", "By frequency, in steps of 20 cm⁻¹ from zero, the shares of the heat are 22, 21, 3, 4, 0, 2, 1, 18 and 28%. By branch, counted from the lowest at each wavevector, the first 6 carry 8, 13, 7, 2, 3 and 9%, and the other 21 together 58%.", "These are the 8 modes with the largest shares of the heat on this mesh of 1,331 wavevectors, each with its number of equivalent wavevectors, its frequency, speed and lifetime, and their joint share: branch 27 at q = (8/11, 6/11, 2/11), ×48, 170 cm⁻¹, 1.7 km/s, 3.5 ps, 2.5%; branch 27 at q = (8/11, 4/11, 2/11), ×48, 169 cm⁻¹, 1.8 km/s, 3.1 ps, 2.5%; branch 27 at q = (7/11, 3/11, 1/11), ×48, 168 cm⁻¹, 1.7 km/s, 3.2 ps, 2.3%; branch 2 at q = (1/11, 1/11, 1/11), ×8, 5 cm⁻¹, 1.1 km/s, 21 ps, 1.9%; branch 1 at q = (1/11, 1/11, 1/11), ×8, 5 cm⁻¹, 1.1 km/s, 21 ps, 1.9%; branch 27 at q = (7/11, 5/11, 1/11), ×48, 170 cm⁻¹, 1.4 km/s, 3.5 ps, 1.8%; branch 27 at q = (5/11, 1/11, 1/11), ×24, 170 cm⁻¹, 1.9 km/s, 2.7 ps, 1.2%; branch 27 at q = (9/11, 5/11, 1/11), ×48, 164 cm⁻¹, 1.7 km/s, 1.6 ps, 1.1%. The modes nearest Γ also stand for the longer waves that the mesh misses, so their shares, and those of the lowest frequencies, depend on the mesh. The four-phonon rates are sampled at random, so the lifetime and share of a mode that is scattered mostly that way can be far off.", "It would be 54% higher without four-phonon scattering, 2% higher with one isotope of each element, and 1% lower by relaxation times, which treat every collision as resisting the flow. Tunnelling between modes gives 32% of it, or 0.07 W/(m K), which is left out of the shares of the heat above. Our own correction for the longest sound waves, which phono3py's mesh samples poorly, gives 2% of the conductivity. In grains of 100 nm, whose walls scatter every phonon, it is 0.22 W/(m K), or 96% as much. That includes 0.07 W/(m K) of tunnelling, which was calculated again with the walls' scattering added to the modes' widths. Of the heat in those grains, tunnelling aside, half is carried below 110 cm⁻¹ and nine tenths below 170, and the lowest three branches carry 27%. Tunnelling isn't calculated again for the mean values without four-phonon scattering and with one isotope of each element, but is held at 0.07 W/(m K).", "By the fitted force constants, the lowest optical mode at Γ is 11 cm⁻¹, with 100% of its kinetic energy on I; and the lowest mode of the waves that double the cell, at X, is 12 cm⁻¹, moving the atoms mostly across the wavevector, with 100% of its kinetic energy on I. Under 40 cm⁻¹ the fit can be off by tens of cm⁻¹, and can hide a weak instability. A mode can be low because its atoms are heavy, so these shares needn't show which atom is held most loosely.", "At 300 K its phonons are strongly damped. Heat then also shifts their frequencies, which is left out, and can change the value by a third or more.", "A separate calculation of its harmonic spectrum, by frozen waves, found no imaginary mode at its own wavevectors."]}, "run_times": {"this_property": ["Drawing of randomly displaced supercells: 1 s on 4 vCPUs (Intel Xeon).", "r²SCAN+rVV10 single point, 30 runs: from 15 s (27 atoms, 4 k-points) to 2.0 min (45 atoms, 12 k-points) on 4 vCPUs, summing to 22 min.", "r²SCAN+rVV10 single point (45 atoms, 2×2×2 k-mesh): 3 s on one H100 GPU.", "r²SCAN+rVV10 single point, 29 runs: from 6 s (36 atoms, 4 k-points) to 26 s (45 atoms, 2×2×2 k-mesh) on 16 vCPUs, summing to 6.8 min.", "r²SCAN DFPT permittivity and Born charges with their ground state (9 atoms, 4×4×4 k-mesh, further k-points of its own for the field's response): 16 s on 16 vCPUs (Intel Xeon).", "phono3py and FourPhonon, phonon Boltzmann transport with three-phonon scattering and randomly sampled four-phonon processes, after a fit of force constants to given forces (9 atoms, 1,331 three-phonon q-points): 94 s on 16 vCPUs (AMD EPYC).", "Together these used 3.8 vCPU-hours and 3 s of an H100."]}}